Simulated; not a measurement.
{"formula": "Zr2Mo", "space_group": "C2/m", "property": "electric field gradients and quadrupole couplings", "method": {"name": "r²SCAN", "program": "dft", "known_error": "In our tests on 74 crystals, none a known magnet or with a U, 83 quadrupole couplings lay typically 10% from the measured ones, but small ones can be far off, and in four salts with nearly degenerate d orbitals Fe's Mössbauer splittings were mostly 1.6 to 3 times too large."}, "notes": ["The gradients are for atoms at rest. Vzz is the tensor's principal value of largest size. A coupling is the size of eQVzz/h, for the isotope's tabulated quadrupole moment Q (Stone, IAEA, INDC(NDS)-0833, 2021).", "The gradients are those of the magnetic state, whose order, uneven filling of the orbitals or slight distortion can give a site a gradient or an asymmetry that the structure's symmetry forbids. Where it makes a site's atoms differ, the largest is given. An NQR line leaves out the hyperfine field of that order, which would split it."], "caution": "Some of these results are doubtful; see the notes after them.", "values": {"sites": {"Zr": {"Vzz_1e21_V_per_m2": 1.65, "asymmetry": 0.35, "isotope": "91Zr", "quadrupole_coupling_size_MHz": 7.03, "highest_NQR_line_MHz": 2.06}, "Mo": {"Vzz_1e21_V_per_m2": 4.91, "asymmetry": 0.04, "Vzz_axis": "at 40° to its shortest bond (to Zr)", "isotope": "95Mo", "quadrupole_coupling_size_MHz": 2.61, "highest_NQR_line_MHz": 0.783}}}, "structure": {"cell": {"a": 4.792, "b": 4.804, "c": 5.762, "beta": 112.27}, "sites": [["Zr", "4i", 0.3457, 0, 0.7066], ["Mo", "2a", 0, 0, 0]], "relaxed_in": "r²SCAN", "starting_structure": "a calculated one from the Alexandria database"}, "ground_state": {"method": "r²SCAN", "program": "dft", "energy_above_hull_meV_per_atom": 101, "magnetic_order": "ferromagnetic"}, "notes_on_the_results": {"notes": ["By Löwdin's projections, Mo's d orbitals hold 5.51 electrons, and dxy + dx²−y² − (dxz + dyz)/2 − dz² is −0.07, with z along the axis of Vzz. These counts move charge from anions to cations, so they compare only between sites with like neighbours, and to about 0.03 electron. A positive imbalance makes Vzz more positive, but uneven p orbitals, which aren't counted, often outweigh it.", "At Zr, a coarser mesh of k-points may change the gradient by up to a quarter, or by 0.04 × 10²¹ V/m² where it is small.", "The remaining notes are on the crystal's structure and ground state.", "DFT often gives a metal weak moments that the real one lacks, so this one's may not be real."]}, "run_times": {"this_property": ["r²SCAN single point with electric field gradients, 2 runs (3 atoms, spin-polarised): 61 s (7,840 k-points) and 7.1 min (17,797 k-points) on 16 vCPUs.", "r²SCAN single point (3 atoms, 3,600 k-points, spin-polarised): 29 s on 16 vCPUs (AMD EPYC).", "Together these used 2.3 vCPU-hours."]}}